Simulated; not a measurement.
{"formula": "Ca2SiO4", "space_group": "P2_1/c", "property": "band gap under pressure", "method": {"name": "r²SCAN, from cells of slightly less and more volume with the shape and atoms relaxed, at 0 K", "program": "dft", "known_error": "In our tests of r²SCAN on nine mostly stiff crystals without moments, the gap's dE/d ln V was on average 1.0 eV from the measured one and its dE/dP 7 meV per GPa, though a soft crystal's error per GPa can be many times that."}, "notes": ["The remaining notes are on the crystal's structure and ground state.", "A crystal with this formula and space group has been made, but this one began from another, predicted structure, and needn't have the same arrangement of atoms.", "The gap in r²SCAN is typically 20 to 30% too narrow, by our tests."], "structure": {"cell": {"a": 5.721, "b": 8.221, "c": 9.109, "beta": 118.4}, "sites": [["Ca", "4e", 0.0832, 0.1573, 0.3729], ["Ca", "4e", 0.3524, 0.0124, 0.1357], ["Si", "4e", 0.2573, 0.694, 0.9625], ["O", "4e", 0.0152, 0.6802, 0.4344], ["O", "4e", 0.1691, 0.6037, 0.7863], ["O", "4e", 0.2877, 0.5611, 0.1034], ["O", "4e", 0.4759, 0.1936, 0.9771]], "relaxed_in": "r²SCAN", "starting_structure": "a calculated one from the Materials Project"}, "values": {"gap_slope_with_pressure_meV_per_GPa": 55.2, "gap_slope_with_log_volume_eV": -5.29, "least_direct_gap_slope_with_log_volume_eV": -5.28, "hydrostatic_bulk_modulus_GPa": 95.8}, "measured": ["Measured: bulk modulus 103 GPa (powder)."], "ground_state": {"method": "r²SCAN", "program": "dft", "energy_above_hull_meV_per_atom": 7, "band_gap_eV": 5.46, "magnetic_order": "none"}, "notes_on_the_results": {"notes": ["With 2% less and more volume (steps of 0.02 in ln V), and the shape and atoms relaxed, the pressure changes by +2.00 and −1.83 GPa, which is a bulk modulus of 95.8 GPa. Each 1% of volume changes a by 0.27%, b by 0.29% and c by 0.37%, and the angles too.", "The r²SCAN gap changes by +106 meV when squeezed and by −105 meV when stretched, so dE/d ln V is −5.29 eV and dE/dP is 55.2 meV per GPa.", "The gap stays direct, so the least direct gap has nearly the same slope.", "The remaining notes are on the crystal's structure and ground state.", "The crystal lies 7 meV per atom above another structure of this formula, a measured one (COD 9014595) in space group Pnma."]}, "run_times": {"this_property": ["r²SCAN relaxation in a fixed cell, 7 runs (28 atoms, 112 k-points): from 22 s (2 steps) to 39 s (4 steps) on 16 vCPUs (Intel Xeon), summing to 3.5 min.", "r²SCAN single point with band energies, 3 runs (28 atoms, 24 k-points, bands at 38 k-points): 9 to 18 s each on 16 vCPUs, summing to 39 s.", "Together these used 67 vCPU-minutes."]}}